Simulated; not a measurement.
{"formula": "Sr2YbTaO6", "space_group": "P2_1/c", "property": "lattice thermal conductivity", "of": {"temperature_K": 300}, "method": {"name": "the phonons' Boltzmann equation with three-phonon, four-phonon and isotope scattering but none by spins, and wave-like tunnelling between branches, on forces from r²SCAN", "program": "The DFT code, phono3py 4.13 and FourPhonon 1.3, with our own scripts for the force constants", "known_error": "In our test of r²SCAN near 300 K on 44 crystals that are bonded in three dimensions, it lay typically 13% above single crystals' measured values and 50% above polycrystals', and one in ten was off by a factor of 2. None of those was a metal or a magnet, or held hydrogen."}, "notes": ["The crystal is taken as perfectly ordered, and any mixing of its elements on one kind of site, as in a solid solution, would usually lower the conductivity, and greatly if their masses differ widely.", "The conductivity is a mean over directions, for the perfect lattice as it is at 0 K, whether or not that survives to this temperature.", "The force constants were fitted to the forces in 36 randomly displaced supercells, with Born charges found by perturbation theory with PBEsol+U, on the crystal as relaxed in that, with a U of 5.4 eV on Yb.", "The strongest bonds set the cubic forces' share, which says little of a loosely held atom.", "The carriers' medians are weighted by the heat that each mode carries, and that of the free path needn't be the product of the other two. These medians follow whichever modes still carry the heat, so more scattering can raise them.", "Branches are counted from the lowest at each wavevector.", "The phonons' mesh has 405 wavevectors, and a listed mode's share of the heat is that of all its equivalent wavevectors together. The modes nearest Γ also stand for the longer waves that the mesh misses, so their shares, and those of the lowest frequencies, depend on the mesh.", "Tunnelling between branches is in the conductivity, and is left out of the shares of the heat and of the medians.", "The heat capacity and the diffusivity too are the vibrations' alone.", "Wavevectors q are in the reciprocal axes of the conventional cell.", "The values leave out spin–orbit coupling.", "The remaining notes are on the crystal's structure and ground state.", "r²SCAN binds trivalent Yb too weakly, by about 0.6 eV for each Yb atom beyond its usual error, and divalent YbCl₂ by 0.4, in our tests against measurement. It also puts Yb's filled 4f levels too high, which narrows the gap of a compound of divalent Yb or closes it.", "Beside the open 4f shell of trivalent Ce, Eu or Yb, the gap in r²SCAN usually opens at the 4f levels, and was 4 to 8 times too narrow in our tests on five oxides.", "With spin–orbit coupling a gap in r²SCAN is usually too narrow, so it needn't be nearer the real one than the gap without.", "r²SCAN can choose the wrong magnetic order, or give one to a crystal that really has none."], "caution": "Some of these results are doubtful; see the notes after them.", "structure": {"cell": {"a": 5.789, "b": 5.831, "c": 10.049, "beta": 125.38}, "sites": [["Sr", "4e", 0.2427, 0.0326, 0.7499], ["Yb", "2a", 0, 0, 0], ["Ta", "2d", 0.5, 0, 0.5], ["O", "4e", 0.1897, 0.2025, 0.4618], ["O", "4e", 0.258, 0.7266, 0.4575], ["O", "4e", 0.3393, 0.0215, 0.2633]], "relaxed_in": "r²SCAN", "starting_structure": "a calculated one from the Materials Project"}, "values": {"conductivity_W_per_m_K": 3.5, "conductivity_by_axis_W_per_m_K": {"a": 3.5, "b": 3.6, "c": 3.6}, "principal_conductivities_W_per_m_K": [3.4, 3.6, 3.6], "isotopically_pure_conductivity_W_per_m_K": 3.5, "conductivity_in_100_nm_grains_W_per_m_K": 2.6, "frequency_below_which_heat_is_carried_in_100_nm_grains_cm-1": {"50%": 70, "90%": 200}, "percent_of_heat_by_the_lowest_three_branches_in_100_nm_grains": 56, "lattice_thermal_diffusivity_mm2_per_s": 1.4, "isochoric_heat_capacity_MJ_per_m3_K": 2.47, "heat_carriers": {"median_free_path_nm": 26, "median_speed_km_per_s": 2.7, "median_lifetime_ps": 10.0, "percent_of_heat_capacity_that_carries_half_the_heat": 0.58}, "frequency_below_which_heat_is_carried_cm-1": {"50%": 56, "90%": 157}, "percent_of_heat_by_frequency_cm-1": {"0 to 50": 44, "50 to 100": 29, "100 to 150": 15, "150 to 200": 4, "200 to 250": 1, "250 to 300": 1, "over 300": 5}, "percent_of_heat_by_branch": {"1": 22, "2": 20, "3": 26, "4": 2, "5": 2, "6": 1, "7 to 60": 28}, "modes_that_carry_the_most_heat": [{"branch": 3, "at": "q = (1/9, 0, −1/45)", "equivalent_wavevectors": 2, "frequency_cm-1": 42, "speed_km_per_s": 5.6, "lifetime_ps": 26, "percent_of_heat": 3.6}, {"branch": 3, "at": "q = (1/9, 0, −2/9)", "equivalent_wavevectors": 2, "frequency_cm-1": 44, "speed_km_per_s": 5.4, "lifetime_ps": 26, "percent_of_heat": 3.5}, {"branch": 3, "at": "q = (0, 1/9, 0)", "equivalent_wavevectors": 2, "frequency_cm-1": 36, "speed_km_per_s": 5.4, "lifetime_ps": 30, "percent_of_heat": 3.4}, {"branch": 3, "at": "q = (0, 1/9, 1/5)", "equivalent_wavevectors": 4, "frequency_cm-1": 59, "speed_km_per_s": 5.5, "lifetime_ps": 14, "percent_of_heat": 3.1}, {"branch": 3, "at": "q = (1/9, 1/9, −1/45)", "equivalent_wavevectors": 4, "frequency_cm-1": 55, "speed_km_per_s": 5.4, "lifetime_ps": 14, "percent_of_heat": 3.0}, {"branch": 3, "at": "q = (1/9, 1/9, −2/9)", "equivalent_wavevectors": 4, "frequency_cm-1": 59, "speed_km_per_s": 5.5, "lifetime_ps": 11, "percent_of_heat": 2.5}, {"branch": 3, "at": "q = (0, 0, 1/5)", "equivalent_wavevectors": 2, "frequency_cm-1": 48, "speed_km_per_s": 5.7, "lifetime_ps": 16, "percent_of_heat": 2.4}, {"branch": 2, "at": "q = (0, 1/9, 0)", "equivalent_wavevectors": 2, "frequency_cm-1": 23, "speed_km_per_s": 3.5, "lifetime_ps": 42, "percent_of_heat": 2.0}], "heat_capacity_weighted_anharmonic_linewidth_percent_of_frequency": 3.0, "cubic_forces_at_classical_thermal_displacements_percent_of_harmonic": 16, "four_phonon_percent_of_heat_carrying_phonons_scattering": 8, "tunnelling_percent_of_conductivity": 13}, "ground_state": {"method": "r²SCAN", "program": "dft", "energy_above_hull_meV_per_atom": 0, "magnetic_order": "antiferromagnetic", "kind_of_order_is_decided_in_this_method": false}, "notes_on_the_results": {"notes": ["The direction of the lowest principal value lies 10° from the normal to b and c.", "The forces are those of the antiferromagnetic state that was calculated, at 0 K. Its spins then have less symmetry than the crystal, so the fit averages the force constants over their domains, and misses the harmonic forces by 0.4%. Heat that the spins carry is left out, and so is their scattering of phonons. That scattering would lower the lattice's part, above all where the spins are disordered. In our test at 300 K, MnF₂, MnO and MnTe, and NiO and Fe₂O₃ with a U, came out at 0.7 to 1.4 times their measured conductivities, but Cr₂O₃ at 3.4 times.", "The conductivity would be 8% higher without four-phonon scattering, and unchanged in the relaxation-time approximation.", "Our own correction for the longest sound waves, which phono3py's mesh samples poorly, gives 14% of the conductivity.", "The grains' walls are taken to scatter every phonon. The conductivity in grains includes 0.47 W/(m K) of tunnelling, which was calculated again with the walls' scattering added to the modes' widths.", "Tunnelling isn't calculated again for the mean values without four-phonon scattering and with one isotope of each element, but is held at 0.47 W/(m K).", "By the fitted force constants, the lowest optical mode at Γ is 83 cm⁻¹, with 31% of its kinetic energy on Ta, 28% on Yb, 27% on Sr and 14% on O; and the lowest mode of the waves that double the cell, at q = (0, 0, 1/2), is 57 cm⁻¹, with 32% of its kinetic energy on Yb, 27% on Ta, 27% on Sr and 14% on O. A mode can be low because its atoms are heavy, so these shares needn't show which atom is held most loosely.", "The fitted force constants give no imaginary phonon.", "Its harmonic spectrum, by frozen waves, isn't settled, since shifts of the atoms by about 0.003 Å changed the energy or the moments by more than harmonic forces allow. So its stability isn't known, and the same may have spoilt the numbers here.", "The remaining notes are on the crystal's structure and ground state.", "Learned potentials relaxed some other structures of this formula and put them higher, and DFT didn't calculate them, so one may still be lower.", "The magnetic order is undecided, since the states that were compared may fill their orbitals differently.", "The ground state's band edges weren't searched for again with spin–orbit coupling, so its gap with that may be too wide."]}, "run_times": {"this_property": ["Drawing of randomly displaced supercells: 3 s on 4 vCPUs (Intel Xeon).", "r²SCAN single point, 40 runs (spin-polarised): from 1.7 min (160 atoms, 4 k-points) to 13 min (200 atoms, 6 k-points) on 16 vCPUs, summing to 3.1 h.", "PBEsol+U single point, with its SCF unconverged (40 atoms, 18 k-points, spin-polarised): 7.2 min on 4 vCPUs (AMD EPYC).", "PBEsol+U single point, 2 runs (40 atoms, spin-polarised): 2.5 min (80 k-points) and 3.1 min (18 k-points) on 16 vCPUs (AMD EPYC).", "PBEsol+U single point (40 atoms, 18 k-points, spin-polarised): 87 s on 4 vCPUs (AMD EPYC).", "PBEsol+U search for the lowest filling of the orbitals (40 atoms, 4 k-points, spin-polarised, light settings): 6.8 min on 4 vCPUs (AMD EPYC).", "PBEsol+U relaxation (40 atoms, 18 k-points, spin-polarised, 6 steps): 2.8 min on 16 vCPUs (AMD EPYC).", "PBEsol+U single point with band energies, 2 runs (40 atoms, 80 k-points, spin-polarised): 2.9 min (bands at 53 k-points) and 3.8 min (bands at 57 k-points) on 16 vCPUs (AMD EPYC).", "PBEsol+U DFPT permittivity and Born charges with their ground state (40 atoms, 32 k-points, 128-point k-mesh for the field's response in a reduced basis, spin-polarised): 13 min on 32 vCPUs (AMD EPYC).", "phono3py and FourPhonon, phonon Boltzmann transport with three-phonon scattering and randomly sampled four-phonon processes, after a fit of force constants to given forces (20 atoms, 405 three-phonon q-points): 6.4 min on 16 vCPUs (AMD EPYC).", "Together these used 63 vCPU-hours."]}}